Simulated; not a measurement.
{"material": "amorphous Al₆₀Si₄₀ oxynitride with 50% N", "nominal_atomic_percent": {"Al": 25.42, "N": 28.81, "O": 28.81, "Si": 16.95}, "how_its_cells_were_made": "The learned potential PET-MAD-S 1.6 cooled 6 melts of about 98 atoms (starting temperature 3700 to 4200 K) at 81 to 92 K/ps, with its pressure corrected to DFT's, to 45% of their starting temperature, and then to 300 K in a few ps. VASP, in r²SCAN+rVV10 without spin, then relaxed each glass's atoms and volume at 0 K. Springs kept the hot anions from pairing. So fast a quench leaves more disorder than a real glass has, and the composition may really crystallise or unmix.", "cell": "Number 1 of 6. One cell's values scatter about the glass's.", "atoms_in_the_cell": {"Al": 25, "N": 29, "O": 28, "Si": 17}, "structure": {"method": "A learned potential's quench, last relaxed in r²SCAN+rVV10 by our DFT code.", "cubic_cell_side_angstrom": 10.459, "positions_angstrom": {"Al": [[7.73, 8.95, 5.09], [8.7, 4.29, 4.89], [2.82, 5.36, 10.33], [3.86, 1.12, 2.21], [2.59, 8.09, 9.62], [1.13, 10.33, 8.82], [1.06, 10.39, 1.07], [3.16, 8.63, 2.19], [8.98, 8.79, 2.09], [6.75, 3.06, 6.9], [2.32, 7.53, 4.92], [8.06, 3.27, 10.29], [0.33, 3.54, 1.73], [3.14, 6.38, 7.25], [10.42, 7.89, 6.99], [1.01, 4.93, 3.86], [6.23, 7.29, 1.76], [4.0, 9.09, 7.22], [7.49, 6.27, 6.89], [5.14, 9.61, 10.31], [2.56, 2.52, 10.16], [5.7, 1.84, 0.58], [4.33, 1.3, 7.92], [10.26, 9.6, 4.78], [5.2, 7.95, 4.76]], "N": [[3.85, 7.64, 6.09], [2.53, 5.96, 3.96], [6.05, 9.7, 4.39], [5.35, 0.17, 1.58], [7.36, 5.86, 1.96], [9.79, 10.32, 1.53], [5.41, 0.85, 9.38], [1.19, 6.36, 10.0], [8.98, 9.82, 6.04], [4.47, 0.19, 6.55], [9.15, 4.82, 10.37], [7.71, 0.9, 2.95], [0.08, 1.15, 7.92], [4.75, 7.43, 2.95], [0.94, 0.53, 4.52], [9.47, 7.4, 1.07], [10.28, 5.05, 5.23], [9.25, 6.55, 7.26], [6.56, 1.81, 5.43], [3.68, 6.7, 9.02], [7.56, 1.31, 0.26], [3.93, 1.11, 4.05], [1.39, 3.85, 0.22], [0.39, 4.18, 8.06], [7.61, 3.66, 3.56], [2.44, 0.01, 2.22], [7.51, 2.71, 8.54], [1.07, 3.13, 3.32], [2.64, 2.3, 8.2]], "O": [[9.38, 2.58, 1.3], [5.02, 2.91, 7.43], [6.48, 3.48, 1.05], [0.79, 8.3, 5.45], [3.91, 2.27, 0.89], [5.11, 4.73, 3.13], [3.55, 5.72, 1.35], [2.9, 8.99, 4.07], [10.32, 9.19, 8.16], [1.34, 6.56, 7.07], [3.33, 4.75, 6.82], [1.08, 8.95, 10.34], [7.17, 8.81, 2.08], [3.62, 8.83, 0.41], [1.64, 0.94, 10.2], [9.04, 8.68, 3.83], [9.26, 2.35, 4.89], [7.49, 4.57, 6.22], [1.19, 2.73, 5.97], [6.31, 6.31, 8.18], [5.92, 7.73, 0.07], [2.55, 9.33, 8.28], [3.77, 4.09, 9.49], [5.18, 8.77, 8.54], [6.83, 7.45, 5.57], [10.17, 5.15, 2.35], [1.59, 7.78, 1.97], [7.94, 10.4, 8.37]], "Si": [[7.15, 1.15, 9.08], [0.53, 2.19, 4.59], [6.47, 10.17, 2.76], [5.22, 0.71, 5.15], [3.89, 5.85, 2.91], [2.48, 0.15, 3.93], [0.29, 4.81, 9.7], [8.96, 5.8, 1.33], [3.67, 3.69, 7.92], [6.58, 4.41, 2.46], [9.34, 10.44, 7.54], [0.97, 2.56, 7.56], [8.69, 1.11, 1.49], [7.69, 2.08, 4.18], [0.02, 5.42, 6.87], [0.63, 7.5, 0.7], [5.34, 7.21, 9.06]]}}, "density": {"method": "The volume that VASP's r²SCAN+rVV10 gave after the learned potential's quench.", "known_error": "It was 4% from the measured density (root mean square) in 45 oxide glasses and dense films.", "g_per_cm3": 2.91}, "thermal_conductivity": {"method": "Calculated by the harmonic theory of Allen and Feldman, in r²SCAN+rVV10 without spin, by our plane-wave PAW DFT code. That relaxed the cell's atoms again at its volume, to 0.003 eV/Å, and found its force constants by perturbation theory, at 500 eV and Γ. They were interpolated to 4×4×4 wavevectors, with the long-ranged forces of the Born charges. A mode's diffusivity sums its couplings to the others by the heat flux, and we gave that sum's delta function a Gaussian's standard deviation of 1.7 meV, which is four spacings of the lower half of the modes. The modes have Bose–Einstein statistics, and the structure is frozen at every temperature. Anharmonicity, the long free paths of sound waves, any electrons' heat and a film's interfaces are left out.", "known_error": "It usually reads low, and it failed its check on films. For about 55 bulk oxide glasses at room temperature, it gave a median 0.8 of the measured value, and 0.65 to 1.1 for eight in ten. About a quarter of those were measured as diffusivities, which we multiplied by our own heat capacities. For 19 oxide and nitride films the median was 0.8 too, but that range was 0.5 to 1.6, and it predicted the changes between one laboratory's films no better than assuming none. In–Zn and In–Ga–Zn oxides read 0.45 to 0.75, and no oxide of Hf or Zr could be checked. Other temperatures are nearly unchecked, and the cold values can be much lower still, as Si₃N₄'s was at 100 K.", "cautions": ["Some of these results are doubtful; see the notes after them."], "at_300_k_w_per_m_k": 1.33, "along_x_y_and_z_at_300_k_w_per_m_k": [1.36, 1.32, 1.3], "by_temperature_w_per_m_k": {"100 K": 0.497, "150 K": 0.797, "200 K": 1.03, "250 K": 1.2, "300 K": 1.33, "400 K": 1.49, "500 K": 1.59, "600 K": 1.65}, "notes_on_the_results": {"cautions": ["In this cell, halving or doubling the Gaussian changes the value at 100 K by 14%."]}}, "dielectric_response": {"method": "Perturbation theory in r²SCAN+rVV10 by our DFT code, on a shifted 2×2×2 mesh, with the ions' part from the harmonic modes at Γ. One soft mode can dominate that part in a cell.", "known_error": "These weren't themselves checked against measurements. In 356 oxide cells both constants were a median 2% above those of a method in VASP, whose static constant erred by about 25% against measured oxides. That one was 1.6 to 1.8 times too high for five of nine films with much La or Zr, and only 0.4 to 0.6 of the four highest measured constants, those of Nb₂O₅, SrTa₂O₆, LaLuO₃ and a bismuth borate.", "electronic_dielectric_constant": 3.29, "static_dielectric_constant": 8.8, "mean_born_charges_e": {"Al": 2.71, "N": -2.27, "O": -1.96, "Si": 3.12}}, "run_times": ["r²SCAN+rVV10 relaxation, perturbation theory with a field and Allen–Feldman sums in our DFT code (99 atoms): 364 s on 16 vCPUs (AMD EPYC)."]}